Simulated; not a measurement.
{"formula": "Ru2AlSn", "space_group": "Fm-3m", "property": "surface energy and work function", "of": {"face": "(1 0 0)", "termination": "half a plane of Ru, with AlSn at 1.55 Å beneath it as cut"}, "method": {"name": "r²SCAN on a slab", "program": "dft", "known_error": "In our r²SCAN tests, work functions were 0.2 eV too low on average and up to 0.7 (37 faces of 16 crystals), and five elements' mean surface energies within 21% of measurement; compounds' are untested."}, "notes": ["The surface stress is rough: in our test on one face of a metal, it went from 0.8 to 1.9 N/m with the mesh and the thickness.", "The cut leaves half of one plane on each side, and a face that ends in a whole plane can have very different values.", "The cut breaks 20.9 Ru–Al (2.68 Å), 20.9 Ru–Ru (3.09 Å), 20.9 Ru–Sn (2.68 Å) and 10.5 Al–Sn (3.09 Å) bonds per nm², for the two new faces together.", "The slab is bare and stoichiometric. A learned potential (PET-OMat) chose its cut and starting positions, from which r²SCAN relaxed it. A reconstruction may have been missed, and no other thickness was tried.", "The values leave out spin–orbit coupling."], "structure": {"cell": {"a": 6.186}, "sites": [["Ru", "8c", 0.25, 0.25, 0.25], ["Al", "4a", 0, 0, 0], ["Sn", "4b", 0.5, 0.5, 0.5]], "relaxed_in": "r²SCAN", "starting_structure": "a calculated one from the Alexandria database", "slab": {"atoms": 40, "thickness_A": 15.5, "surface_cell": {"a": 6.19, "b": 6.19, "gamma": 90.0}}}, "values": {"surface_energy_J_per_m2": 2.51, "work_function_eV": 3.97, "tensile_surface_stress_averaged_over_directions_N_per_m": 1.5, "outer_atoms_move_out_from_slab_middle_A": {"Ru": -0.23}}, "ground_state": {"method": "r²SCAN", "program": "dft", "energy_above_hull_meV_per_atom": 4, "magnetic_order": "none"}, "notes_on_the_results": {"notes": ["Another cut of this face gives 2.63 J/m², as the mean of its two sides.", "Another cut of this face gives 2.47 J/m²."]}, "run_times": {"this_property": ["The learned potential PET-OMat, first guess at the structure, which DFT may not use (4 atoms): 5 s on 4 vCPUs (AMD EPYC).", "The learned potential PET-OMat, screening and relaxations of candidate slabs, 3 runs (at most 112 atoms): from 22 s (1 face) to 62 s (8 faces) on 16 vCPUs, summing to 1.9 min.", "r²SCAN relaxation in a fixed cell, 7 runs (cell with vacuum): from 8 s (16 atoms, 81 k-points, 5 steps) to 47 s (20 atoms, 81 k-points, 6 steps) on 16 vCPUs, summing to 3.6 min.", "r²SCAN single point, 7 runs: from 14 s (8 atoms, 1,976 k-points) to 83 s (32 atoms, 104 k-points, cell with vacuum) on 16 vCPUs, summing to 5.0 min.", "r²SCAN single point, 5 runs: from 16 s (4 atoms, 3,211 k-points) to 29 s (4 atoms, 3,510 k-points) on 4 vCPUs (AMD EPYC), summing to 1.8 min.", "Together these used 2.9 vCPU-hours.", "These runs were for 7 cuts of its faces together."]}}